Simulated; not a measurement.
{"formula": "SmEr3S6", "space_group": "P2_1/m", "property": "orbital make-up of the electronic states", "method": {"name": "r²SCAN, with Löwdin's projections of the states", "program": "our DFT code", "known_error": "In our tests on 61 crystals, our DFT code and VASP agreed within 0.05 eV on a centre and 1 point on a share nine times in ten, but another choice of orbitals often changes a share by 10 to 60% of itself, and typically moves a centre by 0.1 eV, or by 0.3 for an early metal's d and 0.7 for a metal's p."}, "notes": ["Our DFT code projects the states on free atoms' orbitals, made orthogonal by Löwdin's method, and our own script averages over energy, so counts and shares are approximate.", "A shell's centre is the mean energy of the middle 80% of its filled states, over all its element's atoms, and its marks are the means around their 10% and 90% points. Its count includes its share of the bonds, so a formally empty shell has one too.", "Energies are from the valence-band top, and states are counted down to −17 eV. A shell may have gaps between its marks, so its centre is a mean and needn't be a level. Weight in a distant band can pull a mark far out, and the centre too.", "The shares of the highest filled and the lowest empty state are means over any states that are degenerate with them. Those within 0.3 eV can differ, since a flatter band nearby can outweigh that state.", "The rest of the states lies in shells that aren't named, such as most elements' outer s, or in no orbital, as between the atoms. Most metals' empty p shells aren't projected on, so their neighbours' counts and shares take in part of that weight.", "The d shells of Sm and Er are wide enough to take in part of the neighbours' states, so their weight in the filled states can be too high.", "The remaining notes are on the crystal's structure and ground state.", "Sm and Er are calculated as trivalent, with their 4f electrons held in the core, so those moments and levels are left out. Their PAW files are pslibrary's, regenerated with an added f projector that was set by agreement with VASP.", "Sm's empty 4f level may really lie below the conduction band, and narrow the gap.", "The gap in r²SCAN is typically 20 to 30% too narrow, by our tests."], "values": {"filled_shells": {"Sm 5d": {"electrons_per_atom": 1.8, "centre_eV": null, "lower_mark_eV": null, "upper_mark_eV": -1.2}, "Er 5d": {"electrons_per_atom": 1.8, "centre_eV": null, "lower_mark_eV": null, "upper_mark_eV": -1.3}, "S 3p": {"electrons_per_atom": 4.7, "centre_eV": -2.25, "lower_mark_eV": -3.8, "upper_mark_eV": -0.9}}, "shares_within_0.3_eV_of_the_valence_band_top_percent": {"S 3p": 93, "Er 5d": 3, "Sm 5d": 1, "the rest": 3}, "shares_within_0.3_eV_of_the_conduction_band_bottom_percent": {"Er 5d": 41, "Sm 5d": 41, "S 3p": 12, "the rest": 6}, "shares_of_the_highest_filled_state_percent": {"S 3p": 97, "the rest": 3}, "shares_of_the_lowest_empty_state_percent": {"Er 5d": 41, "Sm 5d": 39, "S 3p": 13, "the rest": 7}}, "structure": {"cell": {"a": 10.965, "b": 3.933, "c": 11.23, "beta": 108.84}, "sites": [["Sm", "2e", 0.0475, 0.25, 0.1938], ["Er", "2e", 0.1613, 0.25, 0.5858], ["Er", "2e", 0.4384, 0.25, 0.3324], ["Er", "2e", 0.681, 0.25, 0.0023], ["S", "2e", 0.1159, 0.25, 0.9633], ["S", "2e", 0.3955, 0.25, 0.56], ["S", "2e", 0.4775, 0.25, 0.1122], ["S", "2e", 0.738, 0.25, 0.7733], ["S", "2e", 0.8046, 0.25, 0.2511], ["S", "2e", 0.9183, 0.25, 0.5949]], "relaxed_in": "r²SCAN", "starting_structure": "a calculated one from the Materials Project"}, "ground_state": {"method": "r²SCAN", "program": "our DFT code", "energy_above_hull_meV_per_atom": 0, "magnetic_order_without_4f_moments": "none"}, "notes_on_the_results": {"notes": ["Part of Sm 5d lies far down, among the s bands, which pull its lower mark down to −11.2 eV, and can pull its centre too, which comes out at −3.39 eV, so neither is given as a value.", "Part of Er 5d lies far down, among the s bands, which pull its lower mark down to −11.9 eV, and can pull its centre too, which comes out at −3.75 eV, so neither is given as a value."]}, "run_times": {"this_property": ["Our DFT code, r²SCAN single point with density of states (20 atoms, 63 k-points, 504-point k-mesh for the density of states): 58 s on 16 vCPUs (AMD EPYC)."]}}